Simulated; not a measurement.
{"formula": "ZnIn4P4S", "space_group": "R3m", "property": "infrared spectrum", "method": {"name": "r²SCAN+rVV10, from the harmonic vibrations at Γ and the Born charges, with the response to a field in r²SCAN", "program": "dft", "known_error": "In our tests of r²SCAN on 200 measured infrared and Raman lines of 41 crystals, half of the frequencies were within 1.6% and nine in ten within 7%, soft ones worst, but no intensity was compared with a measurement."}, "notes": ["By symmetry, the optical modes are 9A1 + 9E, seen in both Raman and infrared spectra.", "Only a few kinds of bond are examined in naming a mode's motion, so it may also stretch others.", "The lines are at their harmonic, transverse frequencies. Stability away from Γ wasn't calculated. Intensities are areas, averaged over directions and for a mole of the formula as it's written. A relative one has the largest as 100. Brackets give the direction of the field that is absorbed. Only the main shares of the kinetic energy are given."], "caution": "The crystal's structure or ground state is in some doubt; see the notes after the results.", "values": {"infrared_active_lines": 18, "strongest_line_cm-1": 314, "its_intensity_km_per_mol": 1564, "total_intensity_km_per_mol": 3692, "highest_polar_longitudinal_frequency_cm-1": 366, "lines": [{"frequency_cm-1": 38, "symmetry": "E (⊥ c)", "relative_intensity": 0, "raman_active": true, "kinetic_energy": "In 75%, P 18%"}, {"frequency_cm-1": 41, "symmetry": "E (⊥ c)", "relative_intensity": 0, "raman_active": true, "kinetic_energy": "In 67%, P 16%"}, {"frequency_cm-1": 52, "symmetry": "E (⊥ c)", "relative_intensity": 0, "raman_active": true, "kinetic_energy": "In 80%, P 17%"}, {"frequency_cm-1": 57, "symmetry": "E (⊥ c)", "relative_intensity": 0, "raman_active": true, "kinetic_energy": "Zn 47%, In 35%"}, {"frequency_cm-1": 96, "symmetry": "A1 (∥ c)", "relative_intensity": 0, "raman_active": true, "kinetic_energy": "In 82%"}, {"frequency_cm-1": 104, "symmetry": "A1 (∥ c)", "relative_intensity": 0, "raman_active": true, "kinetic_energy": "In 63%, Zn 19%"}, {"frequency_cm-1": 156, "symmetry": "A1 (∥ c)", "relative_intensity": 0, "raman_active": true, "kinetic_energy": "In 93%"}, {"frequency_cm-1": 172, "symmetry": "A1 (∥ c)", "relative_intensity": 0, "raman_active": true, "kinetic_energy": "Zn 49%, In 43%"}, {"frequency_cm-1": 182, "symmetry": "E (⊥ c)", "relative_intensity": 33, "raman_active": true, "kinetic_energy": "S 77%, Zn 22%"}, {"frequency_cm-1": 294, "symmetry": "A1 (∥ c)", "relative_intensity": 76, "raman_active": true, "kinetic_energy": "P 46%, S 31%, In 19%"}, {"frequency_cm-1": 314, "symmetry": "E (⊥ c)", "relative_intensity": 100, "raman_active": true, "kinetic_energy": "P 79%, In 20%"}, {"frequency_cm-1": 317, "symmetry": "E (⊥ c)", "relative_intensity": 0, "raman_active": true, "kinetic_energy": "P 81%, In 19%"}, {"frequency_cm-1": 320, "symmetry": "E (⊥ c)", "relative_intensity": 17, "raman_active": true, "kinetic_energy": "P 82%, In 18%"}, {"frequency_cm-1": 321, "symmetry": "E (⊥ c)", "relative_intensity": 6, "raman_active": true, "kinetic_energy": "P 82%, In 18%"}, {"frequency_cm-1": 329, "symmetry": "A1 (∥ c)", "relative_intensity": 0, "raman_active": true, "kinetic_energy": "P 60%, S 33%"}, {"frequency_cm-1": 334, "symmetry": "A1 (∥ c)", "relative_intensity": 0, "raman_active": true, "kinetic_energy": "P 85%"}, {"frequency_cm-1": 336, "symmetry": "A1 (∥ c)", "relative_intensity": 0, "raman_active": true, "kinetic_energy": "P 73%, In 16%"}, {"frequency_cm-1": 363, "symmetry": "A1 (∥ c)", "relative_intensity": 3, "raman_active": true, "kinetic_energy": "P 81%", "motion": "stretches Zn–P"}]}, "structure": {"cell": {"a": 4.113, "c": 50.026}, "sites": [["Zn", "3a", 0, 0, 0], ["In", "3a", 0, 0, 0.2001], ["In", "3a", 0, 0, 0.3966], ["In", "3a", 0, 0, 0.6015], ["In", "3a", 0, 0, 0.7983], ["P", "3a", 0, 0, 0.0461], ["P", "3a", 0, 0, 0.2513], ["P", "3a", 0, 0, 0.4478], ["P", "3a", 0, 0, 0.8495], ["S", "3a", 0, 0, 0.6516]], "relaxed_in": "r²SCAN+rVV10", "starting_structure": "a calculated one, made by putting other elements into a structure from the Materials Project or the Crystallography Open Database and relaxing it with the learned potential PET-OMat"}, "ground_state": {"method": "r²SCAN+rVV10", "program": "dft", "energy_above_hull_meV_per_atom": 38, "magnetic_order": "none"}, "notes_on_the_results": {"notes": ["The Born charges, as means over directions and each element's atoms, are 2.14 for Zn, 2.53 for In, −2.42 for P and −2.57 for S.", "The remaining notes are on the crystal's structure and ground state.", "At its size, the gap in r²SCAN+rVV10 is typically 20 to 40% too narrow, by our tests, and can be under half the real one."]}, "run_times": {"this_property": ["r²SCAN+rVV10 finite-difference Γ-point phonons with their ground state (10 atoms, 121 k-points): 70 s on 16 vCPUs (AMD EPYC).", "r²SCAN DFPT permittivity and Born charges with their ground state (10 atoms, 121 k-points, 289-point k-mesh for the density and further k-points of its own for the field's response): 49 s on 16 vCPUs (AMD EPYC).", "Together these used 32 vCPU-minutes."]}}